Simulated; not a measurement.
{"formula": "AgPd2AuF8", "space_group": "P-1", "property": "altermagnetism and spin splitting", "method": {"name": "r²SCAN+rVV10", "program": "dft", "known_error": "Its classing of a given order agreed with a second analysis for all 137 antiferromagnets in our tests, so it is as sure as the calculated order and structure."}, "notes": ["In the calculated order, spins are opposed in all of the Ag–Au pairs at 4.11 Å and in all of the Ag–Ag pairs at 4.94 Å. The real crystal's pattern can be another.", "The values leave out spin–orbit coupling.", "The remaining notes are on the crystal's structure and ground state.", "Without a U, the gap in r²SCAN+rVV10 of a compound with moments on an open d shell can be several times too narrow.", "With spin–orbit coupling a gap in r²SCAN+rVV10 is usually too narrow, so it needn't be nearer the real one than the gap without.", "r²SCAN+rVV10 can choose the wrong magnetic order, or give one to a crystal that really has none."], "structure": {"cell": {"a": 4.093, "b": 4.944, "c": 8.215, "alpha": 87.7, "beta": 86.74, "gamma": 87.42}, "sites": [["Ag", "1a", 0, 0, 0], ["Pd", "2i", 0.4899, 0.5046, 0.2475], ["Au", "1b", 0, 0, 0.5], ["F", "2i", 0.1062, 0.7548, 0.2968], ["F", "2i", 0.1252, 0.7338, 0.8032], ["F", "2i", 0.3895, 0.2615, 0.4411], ["F", "2i", 0.4124, 0.2512, 0.9407]], "relaxed_in": "r²SCAN+rVV10", "starting_structure": "a calculated one from the Alexandria database"}, "values": {"is_altermagnet": false, "largest_spin_moment_within_a_sphere_μB": 0.51}, "ground_state": {"method": "r²SCAN+rVV10", "program": "dft", "energy_above_hull_meV_per_atom": 106, "magnetic_order": "antiferromagnetic"}, "notes_on_the_results": {"notes": ["It isn't an altermagnet, since a translation takes one spin's atoms to the other's, which makes the two spins' bands the same at every k-point. None of the orders that were searched is one."]}}